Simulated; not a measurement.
{"formula": "CaAs4", "space_group": "P4_12_12", "property": "spin–orbit splittings at the band edges", "method": {"name": "r²SCAN with spin–orbit coupling", "program": "dft", "known_error": "In our tests on 11 semiconductors with no atom heavier than tellurium, r²SCAN's split-off energies were typically 5% under the measured ones (in Carrier and Wei, arXiv:cond-mat/0403409), while its gaps are usually too narrow, and its spin splittings have had only one test against measurement (Sakano et al., arXiv:1205.3005)."}, "notes": ["The bands, and so the gap, were made self-consistent with spin–orbit coupling, with no atom moved.", "Coordinates of k are in the reciprocal axes of the conventional cell.", "The remaining notes are on the crystal's structure and ground state.", "The gap in r²SCAN+rVV10 is typically 20 to 30% too narrow, by our tests."], "values": {"r²SCAN_gap_without_the_coupling_eV": 1.26, "r²SCAN_gap_with_the_coupling_eV": 1.25, "valence_top_at": "near k = (0, 0, 0.17)", "conduction_bottom_at": "near k = (0.11, 0.11, 0)", "valence_spin_splitting_meV": 12, "valence_spin_splitting_coefficient_α_eV_Å": 0.1, "conduction_spin_splitting_meV": 7}, "structure": {"cell": {"a": 5.671, "c": 16.673}, "sites": [["Ca", "4a", 0.208, 0.208, 0], ["As", "8b", 0.0045, 0.0916, 0.6237], ["As", "8b", 0.0852, 0.6796, 0.7994]], "relaxed_in": "r²SCAN+rVV10", "starting_structure": "a guess, made by putting other elements into another crystal's structure, and relaxing or resizing it with learned potentials"}, "ground_state": {"method": "r²SCAN+rVV10", "program": "dft", "energy_above_hull_meV_per_atom": 47, "magnetic_order": "none"}, "notes_on_the_results": {"notes": ["Without the coupling, neither edge is a threefold level that lies clear of the other bands, so no split-off energy is given.", "Spins at the valence edge: the band's two branches lie 12 meV apart. The edge lies 0.063 Å⁻¹ from Γ, where time reversal makes them meet, and 2.9 meV higher than the band there. Near Γ they part by 2αk, with a linear coefficient α of 0.10 eV Å along [0 0 1] and next to nothing across it. The spins keep mostly to one axis, along [0 0 1]. Their component along it makes up 99% of their squared length, with each direction of k weighted by its splitting squared. Rashba's pattern makes up 0% of the spins' squared length, with the same weights.", "Spins at the conduction edge: the band's two branches lie 6.8 meV apart. The edge lies 0.180 Å⁻¹ from Γ, where time reversal makes them meet, and 234 meV lower than the band there. That is more than the splitting, so the edge has been moved by something else, and no linear coefficient describes it. Close to Γ the band's branches part by 2αk, with α of 0.27 eV Å in every direction, which doesn't count as the edge's."]}, "run_times": {"this_property": ["r²SCAN single point, 2 runs (20 atoms): 17 s (16 k-points) and 40 s (100 k-points) on 4 vCPUs (AMD EPYC).", "r²SCAN single point with band energies, 3 runs (20 atoms, 16 k-points): from 15 s (bands at 22 k-points) to 21 s (bands at 39 k-points) on 16 vCPUs (AMD EPYC), summing to 54 s.", "r²SCAN+SOC single point with band energies (20 atoms, 16 k-points, with a search for the band edges over many further k-points): 2.5 min on 16 vCPUs (AMD EPYC).", "Together these used 59 vCPU-minutes."]}}